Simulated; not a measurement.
{"material": "amorphous Si₅₉Sr₃₃Ca₈ oxide", "nominal_atomic_percent": {"Ca": 3.09, "O": 61.39, "Si": 22.78, "Sr": 12.74}, "how_its_cells_were_made": "The learned potential PET-MAD-S 1.6 cooled 6 melts of about 101 atoms (starting temperature 3700 to 4200 K) at 82 to 92 K/ps, with its pressure corrected to DFT's, to 45% of their starting temperature, and then to 300 K in a few ps. VASP, in r²SCAN+rVV10 without spin, then relaxed each glass's atoms and volume at 0 K. Springs kept the hot anions from pairing. So fast a quench leaves more disorder than a real glass has, and the composition may really crystallise or unmix.", "cell": "Number 2 of 6. One cell's values scatter about the glass's.", "atoms_in_the_cell": {"Ca": 3, "O": 62, "Si": 23, "Sr": 13}, "structure": {"method": "A learned potential's quench, last relaxed in r²SCAN+rVV10 by our DFT code.", "cubic_cell_side_angstrom": 11.471, "positions_angstrom": {"Ca": [[5.0, 9.58, 9.54], [6.1, 6.8, 1.15], [0.61, 5.12, 10.69]], "O": [[3.6, 10.56, 11.29], [3.54, 5.52, 4.71], [7.76, 8.43, 0.74], [4.2, 0.1, 5.82], [6.68, 10.57, 10.84], [6.65, 5.51, 9.22], [2.83, 8.25, 0.6], [5.29, 7.56, 8.0], [7.78, 4.43, 6.7], [2.89, 3.65, 2.99], [10.15, 5.67, 6.82], [2.7, 1.23, 1.07], [3.75, 6.4, 2.09], [2.93, 5.78, 11.0], [10.08, 4.31, 10.24], [1.24, 3.24, 0.28], [2.58, 0.71, 7.84], [10.28, 8.13, 7.59], [8.76, 5.58, 4.52], [8.84, 10.21, 8.33], [5.27, 3.27, 9.6], [10.12, 11.29, 6.27], [7.62, 3.43, 10.53], [1.04, 5.28, 4.27], [9.15, 10.29, 0.43], [0.94, 0.9, 3.56], [7.8, 7.71, 8.52], [3.77, 10.74, 2.55], [5.11, 11.43, 8.38], [9.48, 3.32, 1.11], [2.3, 7.63, 4.02], [10.31, 7.78, 1.18], [8.19, 3.34, 3.37], [9.9, 3.37, 5.67], [5.72, 4.83, 0.22], [9.9, 1.47, 2.99], [2.75, 3.03, 9.02], [0.92, 7.07, 6.32], [5.97, 1.04, 3.62], [1.42, 1.07, 10.25], [9.69, 8.5, 10.14], [4.2, 4.85, 7.69], [5.88, 7.68, 10.52], [7.7, 10.35, 5.84], [0.95, 9.86, 11.3], [5.18, 0.94, 1.03], [2.23, 3.16, 5.46], [8.05, 1.12, 7.41], [0.33, 2.07, 8.13], [2.82, 8.92, 9.47], [6.2, 4.64, 4.2], [0.07, 0.86, 1.02], [7.64, 1.55, 1.52], [4.68, 2.26, 7.26], [6.88, 10.59, 2.04], [10.74, 10.46, 2.85], [5.03, 7.65, 4.11], [11.17, 7.54, 4.01], [9.4, 1.72, 10.33], [1.13, 6.33, 1.32], [0.49, 6.29, 8.75], [7.81, 5.76, 2.17]], "Si": [[11.2, 6.74, 7.44], [4.15, 0.65, 7.31], [9.22, 3.19, 10.96], [3.8, 0.0, 1.14], [2.42, 4.3, 4.37], [4.19, 3.42, 8.32], [9.11, 8.62, 8.62], [2.63, 6.65, 0.84], [6.37, 7.12, 9.12], [7.59, 4.9, 3.49], [0.97, 6.87, 4.69], [1.3, 1.67, 0.31], [8.82, 2.38, 2.25], [6.31, 4.37, 10.31], [9.15, 4.76, 5.89], [2.42, 9.4, 10.93], [6.38, 0.71, 2.13], [3.73, 6.82, 3.72], [8.64, 11.16, 6.9], [7.5, 10.07, 0.6], [11.2, 0.5, 2.62], [9.36, 8.61, 0.28], [1.74, 1.76, 8.77]], "Sr": [[9.78, 9.43, 4.74], [2.94, 6.72, 8.56], [6.87, 2.38, 5.52], [3.25, 1.39, 3.92], [10.42, 5.73, 2.41], [0.16, 1.76, 5.68], [0.84, 8.86, 2.11], [10.74, 11.19, 10.15], [3.68, 3.67, 0.79], [6.88, 1.12, 9.61], [5.54, 10.07, 4.51], [5.75, 5.92, 6.16], [9.62, 3.06, 8.14]]}}, "density": {"method": "The volume that VASP's r²SCAN+rVV10 gave after the learned potential's quench.", "known_error": "It was 4% from the measured density (root mean square) in 45 oxide glasses and dense films.", "g_per_cm3": 3.19}, "thermal_conductivity": {"method": "Calculated by the harmonic theory of Allen and Feldman, in r²SCAN+rVV10 without spin, by our plane-wave PAW DFT code. That relaxed the cell's atoms again at its volume, to 0.003 eV/Å, and found its force constants by perturbation theory, at 500 eV and Γ. They were interpolated to 4×4×4 wavevectors, with the long-ranged forces of the Born charges. A mode's diffusivity sums its couplings to the others by the heat flux, and we gave that sum's delta function a Gaussian's standard deviation of 1.2 meV, which is four spacings of the lower half of the modes. The modes have Bose–Einstein statistics, and the structure is frozen at every temperature. Anharmonicity, the long free paths of sound waves, any electrons' heat and a film's interfaces are left out.", "known_error": "It usually reads low, and it failed its check on films. For about 55 bulk oxide glasses at room temperature, it gave a median 0.8 of the measured value, and 0.65 to 1.1 for eight in ten. About a quarter of those were measured as diffusivities, which we multiplied by our own heat capacities. For 19 oxide and nitride films the median was 0.8 too, but that range was 0.5 to 1.6, and it predicted the changes between one laboratory's films no better than assuming none. In–Zn and In–Ga–Zn oxides read 0.45 to 0.75, and no oxide of Hf or Zr could be checked. Other temperatures are nearly unchecked, and the cold values can be much lower still, as Si₃N₄'s was at 100 K.", "at_300_k_w_per_m_k": 0.626, "along_x_y_and_z_at_300_k_w_per_m_k": [0.676, 0.624, 0.578], "by_temperature_w_per_m_k": {"100 K": 0.368, "150 K": 0.474, "200 K": 0.543, "250 K": 0.591, "300 K": 0.626, "400 K": 0.674, "500 K": 0.704, "600 K": 0.724}}, "dielectric_response": {"method": "Perturbation theory in r²SCAN+rVV10 by our DFT code, on a shifted 2×2×2 mesh, with the ions' part from the harmonic modes at Γ. One soft mode can dominate that part in a cell.", "known_error": "These weren't themselves checked against measurements. In 356 oxide cells both constants were a median 2% above those of a method in VASP, whose static constant erred by about 25% against measured oxides. That one was 1.6 to 1.8 times too high for five of nine films with much La or Zr, and only 0.4 to 0.6 of the four highest measured constants, those of Nb₂O₅, SrTa₂O₆, LaLuO₃ and a bismuth borate.", "electronic_dielectric_constant": 2.54, "static_dielectric_constant": 6.86, "mean_born_charges_e": {"Ca": 2.35, "O": -1.74, "Si": 3.03, "Sr": 2.41}}, "run_times": ["r²SCAN+rVV10 relaxation, perturbation theory with a field and Allen–Feldman sums in our DFT code (101 atoms): 501 s on 16 vCPUs (AMD EPYC)."]}